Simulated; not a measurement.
{"material": "amorphous SiO₂/largely crystalline HfO₂ with an oxide layer of 50% Gd and 50% Ti", "family": "dipole layers between amorphous silica and largely crystalline hafnia", "design": {"dopant": "Gd", "codopant": "Ti", "share": 50}, "added_cations_1e14_per_cm2": {"Gd": 3.63, "Ti": 3.63}, "method": "Learned potentials made this structure. NEP89 quenched the two films, and PET-MAD relaxed them, and then, with every mass set to 25 u, melted the middle of the stack at 5000 K, held it at 3200 K for 4.5 ps, cooled it to 1400 K in 9 ps and then to 100 K, and relaxed it. r²SCAN in VASP at 420 eV (PAW, Γ point, dipole correction) then relaxed it for up to 12 steps, towards 0.12 eV/Å. Atoms tagged 0 stayed where the potentials put them, and those tagged 2 moved as one body. A threshold shift is the vacuum step of a blank, which is the same stack with a layer of HfO₂, less this stack's. The learned potential is poor for open 4f shells, so it melted Y in place of Gd, and only the DFT relaxation tells the two apart. There Gd is trivalent, with its 4f electrons held in the core, so their levels are left out of the gap. Our DFT code has no PAW file of Eu, Gd or Yb with 4f in the core, so VASP calculated these cells. The undoped ones are our DFT code's.", "check_against_measurements": "This method missed its check: for six elements, differences between mean shifts were 0.32 V off, where 0.25 was allowed and predicting no change gives 0.44. That supports a large change's direction, and not its size. The other quantities are unchecked. Measured with Gd alone, in other stacks: about −0.35 V from a cap of unknown dose, though +0.11 V without the gate's silicon overlayer (Caraveo-Frescas et al., Applied Physics Letters, 2012). Measured with Ti alone, in other stacks: about +0.25 V for 1 nm of its oxide (Maeng et al., Applied Physics Letters 96, 082905, 2010).", "limits": "There is no silicon channel, gate metal or fixed charge, and the layer was put at the interface by hand. The potentials have no explicit long-range electrostatics. PET-MAD's energies favour large dipoles more than r²SCAN's do, so it probably exaggerates differences between layers. The slab's free faces can set its gap. The melt's height is fixed by an assumed volume for each oxide, which the added thickness mostly repeats.", "note": "This is one small glass. Its step scatters from glass to glass by 0.6 to 1.2 V, depending on the layer, so only the mean of many is a prediction. A state's shares are of its weight inside VASP's PAW spheres, and another division would give other shares.", "zero_of_the_shifts": "The blank only adds HfO₂ to HfO₂, which should shift nothing, yet its vacuum step lies 0.26 ± 0.05 V from that of the stack with no layer, for an unknown cause. So the zero of these shifts is unsure by about that much, and those from the blank were mostly more negative than the measured ones.", "threshold_shift_of_all_cells_V": {"mean": -0.309, "standard_error": 0.072, "cells": 126, "mean_from_the_stack_with_no_layer": -0.04}, "r2SCAN": {"vacuum_step_hafnia_less_silica_eV": -1.576, "slab_gap_eV": 3.114, "highest_filled_state_shares": {"O": 0.92, "Si": 0.0, "Hf": 0.06, "Ti": 0.01, "Gd": 0.0}, "lowest_empty_state_shares": {"O": 0.07, "Si": 0.0, "Hf": 0.04, "Ti": 0.88, "Gd": 0.01}, "threshold_shift_V": -0.81, "largest_force_left_eV_per_angstrom": 1.626, "dopants": {"Gd": {"effective_coordination_number": 5.29, "oxygen_bond_angstrom": 2.303, "share_of_its_oxygens_on_Si": 0.55, "share_of_its_oxygens_on_Hf": 0.5}, "Ti": {"effective_coordination_number": 4.7, "oxygen_bond_angstrom": 1.914, "share_of_its_oxygens_on_Si": 0.26, "share_of_its_oxygens_on_Hf": 0.58}}, "Si_O_Si_bridges": 42, "oxygens_on_one_Si": 15, "O_O_bonds": 0}, "structure_from_the_learned_potentials": {"cell_angstrom": [10.5, 10.5, 29.0], "elements": "O Si Si Si O O O Si O O O Si Si O Si O Si Si Si O Si O O Si O O O Si Si O O O O O Si O O Si O O Si O O O O Si O O Si O O O O Si O Si O O O Si Si O O Si O O O O O O O O Hf O O Hf O O O O Hf O O Hf Hf O Hf O O O Hf O Hf O O O O O Hf O Hf O O O Hf O O Hf O O Hf Hf O O Hf O O O O Hf Hf O O O O Hf O Hf O O Hf O O O Hf O O O Hf O Hf O O Hf O O Ti O O O O Ti O Gd O O O O Ti Gd O O Ti O Gd Gd", "tags": "1110001111100100011011100101100111000101100000110010101100000111001000012121221112122112221111122121211122121111212222112211112222121122222211211111111111111111111111", "positions_angstrom": [[4.48, 2.469, 12.114], [4.369, 3.965, 11.406], [6.33, 7.482, 9.145], [1.159, 3.825, 5.942], [6.919, 7.622, 5.958], [6.469, 1.469, 6.179], [10.236, 4.012, 9.814], [9.121, 3.475, 10.863], [0.358, 0.424, 13.24], [7.638, 0.19, 11.259], [5.479, 8.652, 9.88], [8.874, 3.632, 6.267], [10.361, 4.846, 8.442], [3.589, 0.591, 13.718], [3.841, 4.795, 5.746], [1.033, 4.197, 7.528], [7.846, 0.888, 6.856], [7.299, 1.099, 9.937], [4.722, 10.092, 9.841], [4.77, 3.497, 5.347], [6.979, 5.431, 11.494], [10.272, 0.924, 10.414], [2.84, 1.449, 15.977], [8.081, 8.376, 6.841], [1.217, 0.791, 8.178], [8.474, 4.842, 11.467], [1.856, 8.238, 7.359], [0.789, 8.736, 18.793], [0.606, 10.396, 9.408], [8.982, 2.022, 6.561], [10.392, 9.069, 8.811], [5.977, 4.201, 11.291], [3.673, 5.006, 12.389], [6.614, 5.928, 12.991], [2.26, 1.358, 7.076], [3.602, 4.779, 7.345], [3.718, 9.927, 8.569], [0.838, 0.605, 11.691], [2.317, 4.683, 5.153], [7.934, 2.568, 10.214], [3.573, 1.136, 12.189], [7.567, 8.204, 8.401], [1.594, 2.268, 5.927], [10.159, 4.002, 5.316], [4.715, 6.122, 5.424], [6.066, 3.047, 6.23], [6.326, 9.695, 13.565], [5.692, 0.899, 9.71], [0.318, 7.854, 7.835], [0.245, 6.421, 8.608], [1.453, 9.864, 10.737], [8.157, 9.908, 6.3], [2.096, 1.64, 11.76], [4.162, 3.597, 8.287], [9.82, 2.753, 12.135], [7.713, 10.082, 12.764], [7.372, 3.883, 5.705], [3.384, 2.216, 7.888], [7.768, 0.681, 8.442], [3.17, 9.232, 7.193], [5.41, 7.195, 6.434], [3.892, 3.902, 9.846], [6.816, 6.522, 10.33], [4.178, 0.899, 15.205], [5.585, 6.609, 7.949], [2.811, 0.039, 6.299], [4.034, 10.388, 11.27], [9.612, 7.793, 6.714], [8.996, 4.578, 7.59], [4.389, 8.449, 6.502], [5.712, 3.369, 7.802], [8.37, 8.605, 12.835], [4.234, 0.011, 23.418], [7.114, 5.336, 20.258], [5.706, 0.012, 22.033], [3.289, 10.439, 19.682], [2.941, 8.768, 23.79], [8.226, 7.01, 21.839], [10.077, 9.999, 19.05], [7.542, 8.743, 20.079], [0.534, 1.346, 18.326], [8.23, 3.511, 21.84], [10.15, 8.764, 16.168], [4.234, 3.511, 23.421], [6.818, 5.264, 22.325], [4.224, 8.713, 19.991], [9.894, 4.98, 14.745], [5.701, 7.012, 22.031], [0.135, 1.761, 23.841], [0.134, 8.762, 23.843], [5.626, 1.854, 18.569], [0.006, 1.094, 16.483], [8.213, 3.597, 19.724], [7.02, 1.747, 20.212], [4.598, 7.07, 17.702], [2.981, 0.012, 21.832], [5.382, 8.76, 23.846], [2.64, 8.187, 15.556], [9.486, 3.511, 23.421], [9.994, 7.558, 18.633], [1.568, 5.266, 22.319], [1.828, 1.619, 20.063], [4.771, 9.977, 15.779], [1.882, 5.263, 20.055], [1.571, 1.763, 22.318], [0.45, 7.014, 22.028], [2.113, 5.126, 16.53], [6.821, 1.761, 22.326], [7.23, 0.546, 17.914], [9.407, 1.994, 19.282], [8.852, 7.414, 16.568], [3.411, 6.995, 19.588], [5.706, 3.512, 22.034], [5.973, 5.071, 16.304], [1.57, 8.764, 22.316], [0.455, 0.013, 22.027], [0.132, 5.263, 23.844], [5.379, 5.263, 23.847], [8.322, 3.487, 14.334], [3.053, 3.477, 19.661], [9.484, 7.012, 23.421], [8.232, 0.005, 21.84], [4.5, 0.297, 18.194], [9.94, 5.587, 16.672], [4.949, 7.212, 14.707], [8.23, 0.1, 19.615], [2.979, 3.514, 21.837], [9.489, 0.009, 23.42], [8.192, 5.264, 23.794], [8.195, 1.764, 23.795], [0.82, 5.476, 18.176], [2.939, 5.268, 23.79], [6.78, 3.642, 18.329], [7.426, 6.657, 18.022], [6.819, 8.762, 22.324], [2.974, 7.021, 21.835], [0.453, 3.514, 22.028], [2.942, 1.764, 23.789], [4.231, 7.014, 23.419], [5.382, 1.761, 23.846], [8.387, 6.871, 19.777], [0.358, 3.151, 14.704], [8.192, 8.761, 23.797], [6.941, 7.687, 13.993], [4.35, 1.927, 20.113], [1.457, 3.337, 18.172], [2.86, 3.416, 16.416], [8.454, 6.494, 14.804], [7.232, 8.476, 15.887], [0.801, 5.909, 13.88], [8.295, 0.694, 13.876], [5.873, 5.507, 17.974], [9.59, 5.051, 19.377], [6.05, 3.963, 14.489], [5.539, 1.826, 15.291], [1.822, 7.324, 18.293], [3.803, 3.951, 14.99], [4.083, 3.173, 17.795], [4.3, 8.158, 16.108], [1.139, 10.079, 15.447], [1.76, 9.983, 18.055], [1.595, 8.789, 20.238], [9.644, 2.168, 13.836], [4.414, 5.186, 19.426], [7.028, 0.122, 15.701], [2.865, 5.896, 14.286]]}, "structure_after_r2SCAN": {"cell_angstrom": [10.5, 10.5, 29.0], "elements": "O Si Si Si O O O Si O O O Si Si O Si O Si Si Si O Si O O Si O O O Si Si O O O O O Si O O Si O O Si O O O O Si O O Si O O O O Si O Si O O O Si Si O O Si O O O O O O O O Hf O O Hf O O O O Hf O O Hf Hf O Hf O O O Hf O Hf O O O O O Hf O Hf O O O Hf O O Hf O O Hf Hf O O Hf O O O O Hf Hf O O O O Hf O Hf O O Hf O O O Hf O O O Hf O Hf O O Hf O O Ti O O O O Ti O Gd O O O O Ti Gd O O Ti O Gd Gd", "tags": "1110001111100100011011100101100111000101100000110010101100000111001000012121221112122112221111122121211122121111212222112211112222121122222211211111111111111111111111", "positions_angstrom": [[4.436, 2.377, 11.983], [4.356, 3.881, 11.289], [6.359, 7.45, 9.151], [1.159, 3.825, 5.942], [6.919, 7.622, 5.958], [6.469, 1.469, 6.179], [10.166, 4.088, 9.858], [9.16, 3.346, 10.906], [0.211, 0.538, 13.205], [7.688, 0.103, 11.064], [5.482, 8.608, 9.914], [8.874, 3.632, 6.267], [10.361, 4.846, 8.442], [3.25, 0.606, 13.502], [3.841, 4.795, 5.746], [1.033, 4.197, 7.528], [7.846, 0.888, 6.856], [7.277, 1.119, 9.89], [4.713, 10.065, 9.827], [4.77, 3.497, 5.347], [6.969, 5.306, 11.411], [10.077, 1.119, 10.152], [2.222, 1.234, 15.655], [8.081, 8.376, 6.841], [1.217, 0.791, 8.178], [8.45, 4.622, 11.764], [1.856, 8.238, 7.359], [0.122, 8.682, 18.02], [0.502, 10.463, 9.403], [8.982, 2.022, 6.561], [10.392, 9.069, 8.811], [5.942, 4.121, 11.072], [3.785, 4.856, 12.41], [6.366, 5.848, 12.804], [2.26, 1.358, 7.076], [3.602, 4.779, 7.345], [3.718, 9.927, 8.569], [0.473, 1.085, 11.629], [2.317, 4.683, 5.153], [7.877, 2.587, 10.241], [3.319, 1.162, 12.0], [7.567, 8.204, 8.401], [1.594, 2.268, 5.927], [10.159, 4.002, 5.316], [4.715, 6.122, 5.424], [6.066, 3.047, 6.23], [6.091, 9.658, 13.144], [5.665, 0.893, 9.721], [0.318, 7.854, 7.835], [0.245, 6.421, 8.608], [1.159, 10.147, 10.875], [8.157, 9.908, 6.3], [1.927, 1.901, 11.609], [4.162, 3.597, 8.287], [9.947, 2.468, 12.072], [7.592, 9.995, 12.531], [7.372, 3.883, 5.705], [3.384, 2.216, 7.888], [7.768, 0.681, 8.442], [3.17, 9.232, 7.193], [5.41, 7.195, 6.434], [3.759, 3.929, 9.802], [6.985, 6.431, 10.247], [3.673, 0.848, 15.039], [5.585, 6.609, 7.949], [2.811, 0.039, 6.299], [3.836, 10.41, 11.129], [9.612, 7.793, 6.714], [8.996, 4.578, 7.59], [4.389, 8.449, 6.502], [5.712, 3.369, 7.802], [8.175, 8.498, 12.605], [3.579, -0.061, 22.808], [6.422, 5.258, 19.632], [5.051, -0.06, 21.423], [2.625, 10.361, 19.113], [2.286, 8.696, 23.18], [7.572, 6.938, 21.228], [9.406, 9.953, 18.41], [6.913, 8.65, 19.482], [-0.107, 1.301, 17.794], [7.575, 3.439, 21.229], [10.013, 8.571, 16.366], [3.579, 3.439, 22.81], [6.163, 5.192, 21.714], [3.584, 8.669, 19.453], [9.458, 4.966, 14.156], [5.046, 6.94, 21.42], [-0.52, 1.689, 23.231], [-0.52, 8.69, 23.233], [4.93, 1.795, 17.954], [-0.682, 1.102, 15.816], [7.55, 3.486, 19.135], [6.357, 1.697, 19.633], [4.097, 7.075, 17.304], [2.326, -0.06, 21.222], [4.727, 8.688, 23.236], [2.254, 8.085, 15.067], [8.831, 3.439, 22.811], [9.42, 7.357, 18.261], [0.913, 5.194, 21.708], [1.142, 1.555, 19.464], [4.389, 9.897, 15.352], [1.257, 5.194, 19.512], [0.916, 1.691, 21.707], [-0.205, 6.942, 21.418], [1.642, 5.131, 16.174], [6.166, 1.689, 21.716], [6.591, 0.49, 17.439], [8.757, 1.909, 18.706], [8.418, 7.296, 16.215], [2.76, 6.969, 19.051], [5.051, 3.44, 21.423], [5.173, 5.057, 15.817], [0.915, 8.692, 21.706], [-0.2, -0.059, 21.417], [-0.522, 5.191, 23.233], [4.724, 5.191, 23.236], [8.185, 3.259, 14.154], [2.414, 3.388, 19.065], [8.829, 6.94, 22.81], [7.577, -0.067, 21.23], [3.855, 0.198, 17.623], [9.464, 5.491, 16.139], [4.645, 7.251, 14.354], [7.586, 0.029, 19.065], [2.324, 3.442, 21.226], [8.834, -0.063, 22.809], [7.538, 5.192, 23.184], [7.54, 1.692, 23.185], [0.192, 5.425, 17.724], [2.284, 5.196, 23.179], [6.132, 3.559, 17.733], [6.9, 6.525, 17.412], [6.165, 8.69, 21.713], [2.32, 6.949, 21.224], [-0.201, 3.442, 21.418], [2.288, 1.692, 23.179], [3.576, 6.942, 22.808], [4.728, 1.689, 23.236], [7.746, 6.771, 19.223], [0.261, 3.319, 14.688], [7.538, 8.689, 23.186], [6.614, 7.667, 13.656], [3.683, 1.847, 19.533], [0.705, 3.28, 17.638], [1.948, 3.35, 15.846], [8.195, 6.558, 14.367], [6.992, 8.505, 15.483], [0.466, 5.832, 13.38], [8.116, 0.568, 13.66], [5.245, 5.41, 17.534], [8.93, 4.93, 18.852], [5.306, 3.858, 14.081], [4.978, 1.831, 15.296], [1.238, 7.266, 17.713], [3.114, 3.737, 14.543], [3.314, 3.035, 17.277], [3.918, 8.137, 15.735], [0.817, 9.882, 15.021], [1.162, 10.049, 17.497], [0.937, 8.768, 19.575], [9.545, 1.958, 14.142], [3.753, 5.117, 18.868], [6.614, 0.165, 15.299], [2.454, 5.883, 14.012]]}, "run_times": ["melt and quench of 2 cells with the learned potential PET-MAD, 64 runs (166 atoms): 3,699 to 5,642 s each on 4 vCPUs (AMD EPYC).", "r²SCAN relaxation in VASP, 128 runs (166 atoms): 1,316 to 18,866 s each on 16 vCPUs (AMD EPYC, Intel Xeon).", "HSE06 single point in VASP, 4 runs (166 atoms): 1,279 to 2,992 s each on 16 vCPUs (AMD EPYC, Intel Xeon)."]}